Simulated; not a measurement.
{"property": "adsorption energy", "adsorbate": "SiH(NMe2)3", "adsorbate_name": "tris(dimethylamino)silane", "adsorbate_formula": "C6H19N3Si", "surface": "bare Cu₂O(111)", "series": ["Adsorption of the dimethylaminosilanes on bare Cu₂O(111), changing the number of amino groups", "Adsorption of SiH(NMe2)3 on bare oxides, changing the oxide"], "definition": "The energy of the slab with one adsorbate, less those of the relaxed clean slab and the free adsorbate, so that a negative one means binding. It has no zero-point, thermal or spin–orbit term.", "method": "Plane-wave PAW DFT, with a dipole correction and Gaussian smearing of 0.01 eV, extrapolated to none. r²SCAN+rVV10 relaxed the slabs at a cutoff of 570 eV with the Γ point. rev-vdW-DF2, RPBE-D3, HSE06-D3 and ωB97M-V are self-consistent single points on those structures, at 510 eV (570 for ωB97M-V). D3 is the dftd3 library's, with zero damping for RPBE and Becke–Johnson damping for HSE06. The free adsorbate is in a box, at Γ, relaxed from a conformer that the learned potential OrbMol chose. The DFT code's cutoffs are the middle of a smooth edge, and its single points have its search for lower electronic states. The slab's runs have no spin, and that with the adsorbate was tested for a magnetic state.", "slab": "The slab was cut from the bulk crystal, with 4 trilayers, of which the lowest 2 are held. Its back is bare and relaxed. Its cell has 32 O and 64 Cu, and one adsorbate on one side, which is 0.81 per nm².", "search": "The learned potential PET-MAD with D3 and another learned potential proposed poses from 240 starts and 48 further moves. DFT took a few steps in 11 trials, and went on to relax 5. The search was for the whole molecule, and didn't look for its reactions, whose products may lie much lower. Starts were put in contact, so a barrier may lie between the gas and a structure here.", "known_errors": "Against 25 measured energies of small molecules on bare MgO, TiO₂ and ZnO, r²SCAN+rVV10 passed our check. It missed them by 0.12 eV on average (20% of their mean), always binding too strongly, and changes between like cases by 0.08 eV (23%). The other methods' errors in the energies were 9% in rev-vdW-DF2, 17% in RPBE-D3, 24% in HSE06-D3 and 19% in ωB97M-V. None of those adsorbates had Si, so this case counts as unchecked. In 76 adsorptions of molecules on silicon and, less often, its oxide and nitride, mostly weak ones, the mean differences from our values corrected to CCSD(T) were 8% (0.05 eV) for r²SCAN+rVV10, 10% for rev-vdW-DF2, 12% for ωB97M-V, 15% for RPBE-D3 and 17% for HSE06-D3. In 70 random cases, two searches that were at least as thorough as this one differed by over 0.05 eV in five (by up to 1.2 eV, or about 50%), and in a sixth only one of them found a minimum with the molecule whole. So a lower structure is missed in a few per cent or more. In 25 cases, 1.3 to 2 times the area moved the energy by 0.02 eV on average (1%), and 0.19 at most. In 27 cases on nine crystalline faces, a slab half as thick again moved it by 0.01 eV on average (1%) and 0.08 at most, but on rutile TiO₂(110) the thickness moved it by up to 0.3 eV (12%).", "notes": ["This is the stoichiometric face, whose singly bonded Cu have sunk sideways, 1.6 Å from their sites, and move easily. A face without them may be more stable, and wasn't tried.", "Relaxed again without the adsorbate, the slab ended 0.12 eV below its first form in r²SCAN+rVV10, and the energies count from that lower one. The search was then made again on the lowered slab, and its counts are of that second one."], "adsorption_energy_eV": {"r²SCAN+rVV10": -1.72, "rev-vdW-DF2": -1.4, "RPBE-D3": -1.9, "HSE06-D3": -1.85, "ωB97M-V": -1.84}, "agreement": "The 5 functionals agree on the sign. They span 0.50 eV, or 29% of r²SCAN+rVV10's value.", "lower_product_from_another_start": {"about": "So in r²SCAN+rVV10 the whole adsorbate is at best metastable. The barrier to this wasn't calculated and may be high, and other products may lie lower.", "binding": "It is split into C6H18N3Si (bonded to the surface's Cu and O) and OH (with O from the slab, with no bond to the surface). Within the adsorbate 1 Si–H bond opened. Within the slab 3 Cu–O bonds opened.", "energy_from_the_same_zero_eV": {"r²SCAN+rVV10": -2.85, "rev-vdW-DF2": -2.54, "RPBE-D3": -3.39, "HSE06-D3": -2.94, "ωB97M-V": -2.57}}, "log10_of_the_desorption_rate_per_s": {"about": "Only an estimate, which takes the binding energy for the barrier. Its prefactor of 1e16 per second is assumed, and could be off by two or three powers of ten. Each 0.1 eV of error in the energy is about another, and r²SCAN+rVV10 mostly binds too strongly, so the true rate is probably higher, and may lie outside the range. A reaction may come first.", "150 °C": {"r²SCAN+rVV10": -4, "range_over_the_functionals": [-7, -1]}, "300 °C": {"r²SCAN+rVV10": 1, "range_over_the_functionals": [-1, 4]}}, "in_r²SCAN+rVV10": {"geometry": {"about": "A bond here is a distance within 0.4 Å of the sum of two covalent radii, or 0.3 Å with H.", "binding": "1 of its N is bonded to 1 Cu of the surface.", "bonds_to_the_surface": {"adsorbate N (which had bonds to 2 C and 1 Si) to surface Cu (which had bonds to 1 O)": {"ang": [1.96], "bond_index_ICOBI": [0.35]}}, "height_of_its_lowest_N_over_the_outermost_O_ang": 1.65, "its_most_changed_bonds_free_and_adsorbed_ang": {"Si–N": [[1.718, 1.817], [1.716, 1.721], [1.713, 1.715]], "C–N": [[1.449, 1.495], [1.447, 1.488], [1.445, 1.467], [1.446, 1.459]], "Si–H": [[1.49, 1.47]]}, "angles_free_and_adsorbed_deg": {"at its bonded N": [[112.7, 121.9, 122.7], [105.4, 106.9, 113.6]]}, "largest_move_in_the_slab_but_for_H_ang": {"Cu": 1.27}, "shortest_distance_to_its_periodic_images_ang": 5.55}, "parts_of_the_energy_eV": {"straining_the_slab": 0.63, "straining_the_adsorbate": 0.63, "between_its_periodic_images_without_the_slab": 0.0, "joining_the_two_in_those_shapes": -2.98}, "rVV10's_term_within_the_whole_eV": -0.69, "bader_charges_e": {"net_on_the_adsorbate's_atoms": 0.13, "at_its_closest_bonds_before_and_after": {"adsorbate N (which had bonds to 2 C and 1 Si)": [-1.53, -1.41], "surface Cu (which had bonds to 1 O)": [0.33, 0.54]}}, "dipole_of_the_free_adsorbate_debye": 0.69, "shift_of_the_vacuum_level_on_adsorption_eV": -1.39, "other_relaxed_structures": [{"binding": "1 of its H is bonded to 1 Cu of the surface.", "closest_bonds": ["adsorbate H (which had bonds to 1 Si) to surface Cu (which had bonds to 1 O), 1.56 Å"], "energy_from_the_same_zero_eV": -1.59}], "structure": {"about": "In Å, from the slab's nearest atom, with z along the outward normal.", "cell_ang": [[11.965, 0.0, 0.0], [-5.982, 10.362, 0.0], [0.0, 0.0, 30.0]], "adsorbate": ["Si 1.44 0.13 2.76", "H 2.27 -0.92 2.14", "C 1.54 -1.61 4.91", "N 1.32 -0.26 4.43", "C 0.84 0.64 5.45", "H 2.26 -1.61 5.74", "H 1.94 -2.25 4.12", "H 0.61 -2.07 5.28", "H 0.70 1.64 5.05", "H 1.55 0.70 6.28", "H -0.12 0.31 5.86", "C -0.68 -1.38 2.37", "N -0.17 -0.04 1.95", "C -1.17 0.96 2.39", "H 0.02 -2.17 2.07", "H -1.65 -1.57 1.88", "H -0.82 -1.41 3.45", "H -0.90 1.95 2.03", "H -1.25 0.96 3.49", "H -2.15 0.70 1.98", "C 1.68 2.96 2.93", "N 2.17 1.66 2.48", "C 3.63 1.62 2.62", "H 0.59 3.01 2.89", "H 2.06 3.75 2.27", "H 2.01 3.18 3.95", "H 3.94 1.68 3.68", "H 4.04 0.70 2.19", "H 4.08 2.47 2.09"], "nearest_atoms_of_the_slab": ["Cu 0.00 0.00 0.00", "O -3.21 -1.50 0.21", "O 0.23 3.01 0.28", "O 3.15 -2.22 0.32", "Cu -1.73 -2.30 -0.50", "Cu 4.58 2.53 -0.37", "Cu -1.35 2.57 -0.50", "Cu -3.18 0.18 -0.45", "O 5.81 3.63 0.37", "Cu 3.31 -0.55 -0.37", "Cu 1.75 2.16 -0.22", "Cu 1.55 -2.72 -0.34", "O -0.18 -3.27 -0.71", "O 3.29 1.26 -0.73", "O -3.10 2.01 -0.72", "Cu 2.86 4.20 -0.80", "Cu 0.37 4.68 -0.37", "Cu -0.17 -5.06 -0.27", "Cu -4.47 -2.63 -0.35", "O 0.15 0.04 -1.86", "Cu 5.80 -0.97 -0.79"]}}, "orbital_levels_from_the_vacuum_eV": {"about": "A thin slab's edges differ from a thick crystal's, and may be those of either face. An empty level within 1.2 eV of the vacuum is left out.", "r²SCAN+rVV10": {"free_adsorbate": {"highest_filled": -4.91}, "clean_slab_on_the_mesh": {"highest_filled": -5.03, "lowest_empty": -4.17}, "with_the_adsorbate_on_the_mesh": {"highest_filled": -3.64, "lowest_empty": -2.74, "shares_of_those_on_the_adsorbate": [0.0, 0.02]}}, "HSE06": {"free_adsorbate": {"highest_filled": -5.6}, "clean_slab_on_the_mesh": {"highest_filled": -5.62, "lowest_empty": -3.61}, "with_the_adsorbate_on_the_mesh": {"highest_filled": -4.29, "lowest_empty": -2.25, "shares_of_those_on_the_adsorbate": [0.01, 0.03]}}}, "runs_below": "They are those on the slab with its adsorbate, and any that ran out of memory. The references' had like inputs, and are left out with their warnings. The first steps were stopped after six on purpose, which the DFT code can call a failure.", "run_times": ["relaxations with a learned potential, and not DFT, 2 runs (125 atoms): 38 to 51 s each on one shared H100.", "search for poses with the learned potential PET-MAD-S 1.6.0 and D3, 2 runs (125 atoms): 1,448 to 1,482 s each on 16 vCPUs (AMD EPYC).", "r²SCAN+rVV10 first steps from several poses in the DFT code, 8 runs (125 atoms): 170 to 1,108 s each on 8 vCPUs (AMD EPYC, Intel Xeon).", "r²SCAN+rVV10 relaxation, 10 runs (125 atoms): 51 to 581 s each on 8 vCPUs (AMD EPYC, Intel Xeon).", "r²SCAN+rVV10 single point, 5 runs (125 atoms): 459 to 1,016 s each on 8 vCPUs (AMD EPYC, Intel Xeon).", "run in the DFT code that needed more memory, 3 runs: 574 to 946 s each on 8 vCPUs (AMD EPYC, Intel Xeon).", "r²SCAN+rVV10 single point (125 atoms): 582 s on 16 vCPUs (Intel Xeon).", "rev-vdW-DF2 and RPBE single points, 2 runs (125 atoms): 78 to 208 s each on 8 vCPUs (AMD EPYC, Intel Xeon).", "HSE06 single point, 2 runs (125 atoms): 788 to 1,833 s each on 8 vCPUs (AMD EPYC, Intel Xeon).", "ωB97M-V single point, 2 runs (125 atoms): 1,310 to 2,343 s each on 16 vCPUs (AMD EPYC, Intel Xeon)."]}